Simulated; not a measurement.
{"formula": "LaPaN2Te", "space_group": "I4mm", "property": "band gap under pressure", "method": {"name": "r²SCAN, from cells of slightly less and more volume with the shape and atoms relaxed, at 0 K", "program": "dft", "known_error": "In our tests of r²SCAN on nine mostly stiff crystals without moments, the gap's dE/d ln V was on average 1.0 eV from the measured one and its dE/dP 7 meV per GPa, though a soft crystal's error per GPa can be many times that."}, "notes": ["The slopes leave out spin–orbit coupling, which can change them.", "The remaining notes are on the crystal's structure and ground state.", "Few compounds of Pa have been made, so a missing competing phase is likelier than usual.", "The gap in r²SCAN is typically 20 to 30% too narrow, by our tests.", "With spin–orbit coupling a gap in r²SCAN is usually too narrow, so it needn't be nearer the real one than the gap without."], "caution": "Some of these results are doubtful; see the notes after them.", "values": {"gap_slope_with_pressure_meV_per_GPa": null, "gap_slope_with_log_volume_eV": null, "least_direct_gap_slope_with_log_volume_eV": null, "hydrostatic_bulk_modulus_GPa": 82.9}, "structure": {"cell": {"a": 4.026, "c": 13.046}, "sites": [["La", "2a", 0, 0, 0], ["Pa", "2a", 0, 0, 0.3239], ["N", "4b", 0, 0.5, 0.3941], ["Te", "2a", 0, 0, 0.6626]], "relaxed_in": "r²SCAN", "starting_structure": "a calculated one from the Alexandria database"}, "ground_state": {"method": "r²SCAN", "program": "dft", "energy_above_hull_meV_per_atom": 0, "band_gap_eV": 1.47, "band_gap_with_spin_orbit_eV": 1.15, "magnetic_order": "none"}, "notes_on_the_results": {"notes": ["With 2% less and more volume (steps of 0.02 in ln V), and the shape and atoms relaxed, the pressure changes by +1.73 and −1.59 GPa, which is a bulk modulus of 82.9 GPa. Each 1% of volume changes a by 0.23% and c by 0.53%.", "The r²SCAN gap changes by +18 meV when squeezed and by −26 meV when stretched. Those make no single slope. The squeezed side alone gives a dE/d ln V of −0.88 eV and the stretched side −1.31, and neither counts as a result.", "The least direct gap changes by +18 meV when squeezed and by −26 meV when stretched. Those make no single slope. The squeezed side alone gives a dE/d ln V of −0.88 eV and the stretched side −1.31, and neither counts as a result."]}, "run_times": {"this_property": ["r²SCAN relaxation in a fixed cell, 5 runs (5 atoms, 400 k-points): from 22 s (2 steps) to 47 s (4 steps) on 4 vCPUs (Intel Xeon), summing to 2.9 min.", "r²SCAN single point with band energies, 3 runs (5 atoms, 100 k-points, bands at 39 k-points): 12 to 18 s each on 4 vCPUs (Intel Xeon), summing to 47 s.", "Together these used 15 vCPU-minutes."]}}